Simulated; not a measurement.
{"formula": "KPr(SeO4)2", "space_group": "P2_1/c", "property": "lattice thermal conductivity", "of": {"temperature_K": 600}, "method": {"name": "the phonons' Boltzmann equation with three-phonon, four-phonon and isotope scattering, and wave-like tunnelling between branches, on forces from r²SCAN", "program": "Our DFT code, phono3py 4.13 and FourPhonon 1.3, with our own scripts for the force constants", "known_error": "In our tests near 300 K, some in PBEsol, crystals that were too anharmonic for this method or had imaginary modes came out at 0.3 to 4 times the measured value."}, "notes": ["An element's sites are numbered in the order in which the structure lists them.", "Wavevectors q are in the reciprocal axes of the conventional cell.", "Our tests of these vibrations against measurement had no crystal with a partly filled 4f shell in the core.", "The remaining notes are on the crystal's structure and ground state.", "Pr is calculated as trivalent, with its 4f electrons held in the core, so their moment and levels are left out. Its PAW file is pslibrary's, regenerated with an added f projector that was set by agreement with VASP.", "Pr's filled 4f level can really lie above the anions' bands, and narrow the gap greatly.", "The gap in r²SCAN is usually too narrow, unless a real 4f level lies inside it."], "caution": "Some of these results are doubtful; see the notes after them.", "structure": {"cell": {"a": 8.755, "b": 7.396, "c": 11.131, "beta": 91.66}, "sites": [["K", "4e", 0.066, 0.1439, 0.3414], ["Pr", "4e", 0.4421, 0.6662, 0.652], ["Se", "4e", 0.2162, 0.6581, 0.4102], ["Se", "4e", 0.3075, 0.1636, 0.6078], ["O", "4e", 0.0871, 0.5166, 0.3646], ["O", "4e", 0.1238, 0.1465, 0.6027], ["O", "4e", 0.1916, 0.7463, 0.0423], ["O", "4e", 0.2468, 0.6839, 0.8088], ["O", "4e", 0.3608, 0.1601, 0.1937], ["O", "4e", 0.3813, 0.5521, 0.443], ["O", "4e", 0.3749, 0.168, 0.4721], ["O", "4e", 0.3969, 0.5001, 0.1859]], "relaxed_in": "r²SCAN", "starting_structure": "a measured one from the Crystallography Open Database"}, "values": {"conductivity_W_per_m_K": null}, "ground_state": {"method": "r²SCAN", "program": "our DFT code", "energy_above_hull_meV_per_atom": 0, "magnetic_order_without_4f_moments": "none"}, "notes_on_the_results": {"notes": ["The conductivity isn't settled, since the calculation gives its phonons a mean width of 8.7% of their frequencies, which is too wide for the method, whose limit is 8%. That width may be the method's error, since the crystal has stiff bonds, with phonons up to 979 cm⁻¹, and where such bonds swing, as in a molecular ion, this method can overstate four-phonon scattering. Without four-phonon scattering, whose calculated rates are unsure once they are so high, the mean width would be 4.1%. The fitted force constants give no imaginary phonon.", "The solution itself came to 0.76 W/(m K), as a mean over directions. That and the figures below may be far off, and count as no values. In our tests, crystals that were too anharmonic mostly came out at 0.4 to 0.9 times their measured conductivities, but CuI at 4 times. The force constants were fitted to the forces in 70 randomly displaced supercells, with Born charges found by perturbation theory in our DFT code with r²SCAN.", "By direction, the solution came to 0.60 W/(m K) along a, 0.82 along b and 0.87 along c.", "The heat capacity is 2.51 MJ/(m³ K). In displacements as large as classical thermal motion's, the cubic forces are 23% of the harmonic ones. The strongest bonds set that figure, which says little of a loosely held atom. Over all the modes, most of which carry little heat, the phonons' widths are on average 8.7% of their frequencies, and would be 4.1% without four-phonon scattering. Four-phonon collisions make 27% of the scattering of those that carry the heat.", "Half of the heat is carried by phonons below 40 cm⁻¹, and nine tenths below 196, in a spectrum that reaches 979 and whose widest gap runs from 508 to 769. Half is carried by free paths of over 5.2 nm, in modes that hold 0.53% of the heat capacity. Half is carried by phonons that are faster than 2.1 km/s, and half by those that live longer than 2.4 ps. These medians follow whichever modes still carry the heat, so more scattering can raise them.", "By frequency, in steps of 50 cm⁻¹ from zero, the shares of the heat are 70, 14, 4, 2, 1, 0, 0, 1, 2 and 2%, with 4% above 500. By branch, counted from the lowest at each wavevector, the first 6 carry 28, 28, 15, 4, 2 and 0%, and the other 138 together 23%.", "These are the 8 modes with the largest shares of the heat on this mesh of 75 wavevectors, each with its number of equivalent wavevectors, its frequency, speed and lifetime, and their joint share: branch 1 at q = (0, 0, 1/3), ×2, 24 cm⁻¹, 2.4 km/s, 9.6 ps, 6.0%; branch 2 at q = (0, 1/5, 0), ×2, 23 cm⁻¹, 2.5 km/s, 8.2 ps, 4.8%; branch 2 at q = (1/5, 1/5, 0), ×4, 29 cm⁻¹, 2.4 km/s, 4.2 ps, 3.8%; branch 3 at q = (0, 1/5, 0), ×2, 41 cm⁻¹, 4.2 km/s, 2.1 ps, 3.3%; branch 3 at q = (1/5, 0, 0), ×2, 25 cm⁻¹, 2.9 km/s, 5.1 ps, 3.2%; branch 2 at q = (0, 1/5, 1/3), ×4, 39 cm⁻¹, 2.7 km/s, 2.4 ps, 3.0%; branch 2 at q = (0, 0, 1/3), ×2, 25 cm⁻¹, 2.6 km/s, 3.6 ps, 2.9%; branch 1 at q = (0, 1/5, 0), ×2, 20 cm⁻¹, 2.2 km/s, 5.8 ps, 2.7%. The modes nearest Γ also stand for the longer waves that the mesh misses, so their shares, and those of the lowest frequencies, depend on the mesh. The four-phonon rates are sampled at random, so the lifetime and share of a mode that is scattered mostly that way can be far off.", "It would be 25% higher without four-phonon scattering, the same with one isotope of each element, and the same by relaxation times, which treat every collision as resisting the flow. Tunnelling between modes gives 59% of it, or 0.45 W/(m K), which is left out of the shares of the heat above. Our own correction for the longest sound waves, which phono3py's mesh samples poorly, gives 9% of the conductivity. In grains of 100 nm, whose walls scatter every phonon, it is 0.74 W/(m K), or 97% as much. That includes 0.45 W/(m K) of tunnelling, which was calculated again with the walls' scattering added to the modes' widths. Of the heat in those grains, tunnelling aside, half is carried below 41 cm⁻¹ and nine tenths below 214, and the lowest three branches carry 69%. With tunnelling, the conductivity within such a grain is 0.58 W/(m K) along a, 0.79 along b and 0.84 along c. Tunnelling isn't calculated again for the mean values without four-phonon scattering and with one isotope of each element, but is held at 0.45 W/(m K).", "By the fitted force constants, the lowest optical mode at Γ is 59 cm⁻¹, with 40% of its kinetic energy on O, 35% on Pr and 22% on Se (20% on Se2); and the lowest mode of the waves that double the cell, at q = (1/2, 0, 0), is 32 cm⁻¹, moving the atoms mostly along b, with 43% of its kinetic energy on Pr, 30% on Se (20% on Se2 and 11% on Se1) and 27% on O. Under 40 cm⁻¹ the fit can be off by tens of cm⁻¹, and can hide a weak instability. A mode can be low because its atoms are heavy, so these shares needn't show which atom is held most loosely.", "At 600 K its phonons are strongly damped. Heat then also shifts their frequencies, which is left out, and can change the value by a third or more. The widths and the four-phonon share may be too high, and the conductivity too low, since the crystal has stiff bonds, with phonons up to 979 cm⁻¹, and where such bonds swing, as in a molecular ion, this method can overstate four-phonon scattering. The 4f levels of Pr, which scatter phonons and hold heat in a real crystal, are left out.", "A separate calculation of its harmonic spectrum, by frozen waves, found no imaginary mode at its own wavevectors."]}, "run_times": {"this_property": ["Drawing of randomly displaced supercells: 9 s on 4 vCPUs (AMD EPYC).", "Our DFT code, r²SCAN single point, 74 runs: from 21 s (144 atoms, 2 k-points) to 2.8 min (240 atoms, 2 k-points) on 16 vCPUs (Intel Xeon), summing to 69 min.", "Our DFT code, r²SCAN DFPT permittivity and Born charges with their ground state (48 atoms, 18 k-points, 32-point k-mesh for the field's response in a reduced basis): 12 min on 16 vCPUs (Intel Xeon).", "phono3py and FourPhonon, phonon Boltzmann transport with three-phonon scattering and randomly sampled four-phonon processes, after a fit of force constants to given forces (48 atoms, 75 three-phonon q-points): 23 min on 16 vCPUs (AMD EPYC).", "Together these used 28 vCPU-hours."]}}